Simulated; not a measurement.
{"formula": "Cu2F5", "space_group": "C2/c", "property": "altermagnetism and spin splitting", "method": {"name": "r²SCAN", "program": "dft", "known_error": "Its classing of a given order agreed with a second analysis for all 137 antiferromagnets in our tests, so it is as sure as the calculated order and structure."}, "notes": ["The remaining notes are on the crystal's structure and ground state.", "r²SCAN can choose the wrong magnetic order, or give one to a crystal that really has none."], "caution": "The crystal's structure or ground state is in some doubt; see the notes after the results.", "structure": {"cell": {"a": 12.919, "b": 4.704, "c": 5.239, "beta": 103.03}, "sites": [["Cu", "8f", 0.1415, 0.247, 0.2843], ["F", "4e", 0, 0.1116, 0.25], ["F", "8f", 0.1089, 0.4272, 0.9606], ["F", "8f", 0.1974, 0.0714, 0.6209]], "relaxed_in": "r²SCAN", "starting_structure": "a calculated one from the Open Quantum Materials Database"}, "values": {"is_altermagnet": false, "largest_spin_moment_within_a_sphere_μB": 0.97, "best_other_order_less_best_altermagnet_meV_per_magnetic_atom": -107}, "ground_state": {"method": "r²SCAN", "program": "dft", "energy_above_hull_meV_per_atom": 6, "magnetic_order": "antiferromagnetic"}, "notes_on_the_results": {"notes": ["In the calculated order, spins are opposed in all of the Cu–Cu pairs at 3.18 Å and in all at 3.50 Å. The real crystal's pattern can be another.", "It isn't an altermagnet, since an inversion takes one spin's atoms to the other's, which makes the two spins' bands the same at every k-point. Of the orders that were searched, the best altermagnet lies 107 meV per Cu higher. That compares the best order of each sort on the structure and k-points of the search's rougher runs, and so leaves out what each gains by relaxing.", "The remaining notes are on the crystal's structure and ground state.", "Without a U, the gap in r²SCAN of a compound with moments on an open d shell can be several times too narrow."]}}